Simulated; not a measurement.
{"formula": "Ca2AgN", "space_group": "R3m", "property": "band gap", "method": {"name": "HSE06, without phonons or spin–orbit coupling", "program": "dft", "known_error": "In our tests HSE06 closed several narrow gaps, of up to 0.3 eV, and an optical one of 0.75 eV. A zero can also be false where the real crystal has a lower symmetry."}, "notes": ["The calculation keeps the crystal's symmetry, so it could miss a gap that needs orbitals or charges to order, or atoms to pair."], "caution": "The crystal's structure or ground state is in some doubt; see the notes after the results.", "values": {"band_gap_eV": 0.0}, "structure": {"cell": {"a": 3.597, "c": 21.993}, "sites": [["Ca", "3a", 0, 0, 0], ["Ca", "3a", 0, 0, 0.2203], ["Ag", "3a", 0, 0, 0.4437], ["N", "3a", 0, 0, 0.6092]], "relaxed_in": "r²SCAN", "starting_structure": "a calculated one from the Alexandria database"}, "ground_state": {"method": "r²SCAN", "program": "dft", "energy_above_hull_meV_per_atom": 53, "band_gap_eV": 0.0, "magnetic_order": "none"}, "notes_on_the_results": {"notes": ["The valence and conduction bands overlap, by at least 0.60 eV.", "The remaining notes are on the crystal's structure and ground state.", "The crystal lies 53 meV per atom above another structure of this formula, one built by analogy with a form of Ca₂AuN, in space group Cmcm.", "The ground state's bands, in r²SCAN, touch or overlap only slightly, and that functional can close a real gap."]}, "run_times": {"this_property": ["HSE06 single point with band energies (4 atoms, 256 k-points, bands at 6 k-points): 32 s on 16 vCPUs (Intel Xeon).", "HSE06 single point (4 atoms, 256 k-points): 10 s on 16 vCPUs (AMD EPYC).", "Together these used 11 vCPU-minutes."]}}